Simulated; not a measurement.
{"material": "monolayer HfSe₂ on ZrSiSe", "family": "contacts to monolayer semiconductors", "design": {"channel": "HfSe2", "contact": "ZrSiSe", "face": null}, "system": "monolayer HfSe₂ on ZrSiSe", "channel": "HfSe₂", "contact": "ZrSiSe", "contact_structure": "ZrSiS type", "contact_face": "(001)", "method": "One unstrained sheet on a slab of the contact, relaxed in r²SCAN+rVV10 by our DFT code, with 0.1 eV of Gaussian smearing, from a structure that the learned potential PET-MAD had chosen and relaxed. The free sheet's HSE06 band edges, with spin–orbit shifts from r²SCAN in VASP, are placed by the electrostatic potential at the sheet's innermost atoms. The values are the cells' weighted mean.", "check_against_measurements": {"summary": "Against published spectra of 18 monolayers on clean conductors (such as those of Bruix et al.), hole barriers were 0.20 eV off (root mean square, and 0.64 at worst), and the change from one channel to another 0.13 eV off, while three monolayer transistors' electron barriers (Xing et al. and Liu et al.) were 0.16 to 0.63 eV under the calculated ones. The change from one contact to another is much less sure: in those spectra it was 0.23 eV off, no better than predicting no change (0.20), and in devices, mostly of thicker flakes that were calculated as one sheet, it was 0.34 eV off against 0.42, a gain that rests on one laboratory's series, with only 5 of 14 large calculated changes measured at half their size or more. One more measured contact gave no result, as its relaxation didn't settle. A later comparison, with one spectrum each of MoSSe, WSSe, PtTe₂, phosphorene, arsenene and PbI₂ (such as that of Sakano et al.), was worse: their hole barriers were 0.38 eV off (0.73 for phosphorene), and a change of channel 0.41 eV, against 0.73 for predicting none. Beyond those, only the dichalcogenides of Mo and W, PtSe₂, InSe and GaSe were compared. The other properties, the metallic compounds and most of the other contacts weren't.", "properties": {"electron barrier": {"bar": "missed, with an error of 0.23 eV in a change of contact in spectra, against 0.20 for predicting no change, though it met the bar in devices and, over all the spectra, for a change of channel", "least_change_taken_as_resolved": "0.45 eV"}, "hole barrier": {"bar": "missed, with an error of 0.23 eV in a change of contact in spectra, against 0.20 for predicting no change, though it met the bar in devices and, over all the spectra, for a change of channel", "least_change_taken_as_resolved": "0.45 eV"}}, "failed": {"a barrier's change between two contacts, against spectra": "an error in a change of 0.23 eV, against a bar of 0.40 and 0.20 for predicting no change, though it beat that against devices"}}, "limits": "This is an ideal, clean and static contact to an undoped sheet, unlike a metal that is evaporated straight onto one. The free sheet's edges are moved rigidly, which leaves out the contact's screening of the gap and the mixing of their states. Barriers read from transistors can be far lower. Only pure Fe, Co and Ni have spin, and no charge density wave is looked for, though a contact's free top layer can relax into one. The sheet can shift one thin slab's work function by up to about 0.3 eV.", "definitions": "The electron barrier is the sheet's conduction edge less the Fermi level, and the hole barrier the Fermi level less its valence edge. The spacing is between the two facing planes of atoms. The work of separation parts the two without letting either relax.", "free_sheet": {"structure": "1T", "lattice_A": [3.754, 3.754], "ionisation_energy_eV": 5.908, "electron_affinity_eV": 4.772}, "values": {"electron_barrier_eV": 0.303, "hole_barrier_eV": 0.833, "work_function_of_slab_underside_eV": 4.968, "vacuum_level_change_on_adding_sheet_eV": 0.107, "rigid_work_of_separation_J_per_m2": 0.262, "spacing_between_outer_planes_A": 3.362}, "cells": [{"contact_thickness": "2 layers", "contact_strains": [0.0391, 0.0284], "area_A2": 97.66, "weight": 1, "values": {"electron_barrier_eV": 0.303, "hole_barrier_eV": 0.833, "work_function_of_slab_underside_eV": 4.968, "vacuum_level_change_on_adding_sheet_eV": 0.107, "rigid_work_of_separation_J_per_m2": 0.262, "spacing_between_outer_planes_A": 3.362}, "largest_force_eV_per_A": 0.036, "structure_from_learned_potential": {"cell_A": [[3.754, 0.0, 0.0], [-0.0, 26.012, 0.0], [0.0, 0.0, 35.284]], "symbols": ["Hf", "Se", "Se", "Hf", "Se", "Se", "Hf", "Se", "Se", "Hf", "Se", "Se", "Hf", "Se", "Se", "Hf", "Se", "Se", "Hf", "Se", "Se", "Hf", "Se", "Se", "Se", "Se", "Se", "Se", "Se", "Se", "Se", "Zr", "Zr", "Zr", "Zr", "Zr", "Zr", "Zr", "Si", "Si", "Si", "Si", "Si", "Si", "Si", "Si", "Si", "Si", "Si", "Si", "Si", "Si", "Zr", "Zr", "Zr", "Zr", "Zr", "Zr", "Zr", "Se", "Se", "Se", "Se", "Se", "Se", "Se", "Se", "Se", "Se", "Se", "Se", "Se", "Se", "Zr", "Zr", "Zr", "Zr", "Zr", "Zr", "Zr", "Si", "Si", "Si", "Si", "Si", "Si", "Si", "Si", "Si", "Si", "Si", "Si", "Si", "Si", "Zr", "Zr", "Zr", "Zr", "Zr", "Zr", "Zr", "Se", "Se", "Se", "Se", "Se", "Se", "Se"], "positions_A": [[0.011, 3.312, 26.576], [0.013, 5.404, 28.227], [1.89, 4.454, 25.058], [1.889, 6.548, 26.719], [1.891, 8.712, 28.284], [3.768, 7.644, 25.184], [0.013, 9.796, 26.734], [0.014, 12.014, 28.223], [1.891, 10.831, 25.138], [1.891, 13.031, 26.632], [1.89, 15.297, 28.045], [3.769, 14.033, 25.025], [0.011, 16.277, 26.435], [0.011, 18.515, 27.896], [1.89, 17.304, 24.817], [1.887, 19.533, 26.313], [1.888, 21.734, 27.815], [3.766, 20.608, 24.753], [0.008, 22.808, 26.266], [0.011, 24.922, 27.886], [1.889, 23.948, 24.726], [1.887, 26.07, 26.39], [1.89, 28.149, 28.056], [3.767, 27.241, 24.907], [0.001, 22.296, 21.594], [0.001, 18.587, 21.614], [0.001, 14.874, 21.601], [0.001, 11.152, 21.641], [0.002, 7.426, 21.604], [0.001, 3.705, 21.633], [0.002, -0.01, 21.601], [1.88, 20.438, 20.564], [1.88, 16.73, 20.578], [1.88, 13.006, 20.576], [1.88, 9.295, 20.578], [1.88, 5.566, 20.577], [1.88, 1.856, 20.571], [1.88, 24.152, 20.576], [0.0, 20.438, 18.439], [-0.0, 16.724, 18.444], [0.0, 13.006, 18.446], [0.0, 9.292, 18.446], [0.0, 5.572, 18.445], [0.0, 1.857, 18.443], [0.0, 24.153, 18.442], [1.875, 22.297, 18.439], [1.875, 18.58, 18.44], [1.875, 14.866, 18.443], [1.875, 11.149, 18.444], [1.875, 7.432, 18.444], [1.875, 3.714, 18.443], [1.875, -0.002, 18.441], [0.0, 22.296, 16.304], [0.0, 18.58, 16.304], [0.0, 14.864, 16.304], [0.0, 11.148, 16.304], [0.0, 7.432, 16.304], [0.0, 3.716, 16.304], [0.0, 0.0, 16.304], [1.877, 20.438, 15.338], [1.877, 16.722, 15.338], [1.877, 13.006, 15.338], [1.877, 9.29, 15.338], [1.877, 5.574, 15.338], [1.877, 1.858, 15.338], [1.877, 24.154, 15.338], [0.0, 22.296, 13.305], [0.0, 18.58, 13.305], [0.0, 14.864, 13.305], [0.0, 11.148, 13.305], [0.0, 7.432, 13.305], [0.0, 3.716, 13.305], [0.0, 0.0, 13.305], [1.877, 20.438, 12.341], [1.877, 16.722, 12.341], [1.877, 13.006, 12.341], [1.877, 9.29, 12.341], [1.877, 5.574, 12.341], [1.877, 1.858, 12.341], [1.877, 24.154, 12.341], [0.0, 20.438, 10.199], [0.0, 16.722, 10.199], [0.0, 13.006, 10.199], [0.0, 9.29, 10.199], [0.0, 5.574, 10.199], [0.0, 1.858, 10.199], [0.0, 24.154, 10.199], [1.877, 22.296, 10.199], [1.877, 18.58, 10.199], [1.877, 14.864, 10.199], [1.877, 11.148, 10.199], [1.877, 7.432, 10.199], [1.877, 3.716, 10.199], [1.877, 0.0, 10.199], [0.0, 22.296, 8.066], [0.0, 18.58, 8.066], [0.0, 14.864, 8.066], [0.0, 11.148, 8.066], [0.0, 7.432, 8.066], [0.0, 3.716, 8.066], [0.0, 0.0, 8.066], [1.877, 20.438, 7.0], [1.877, 16.722, 7.0], [1.877, 13.006, 7.0], [1.877, 9.29, 7.0], [1.877, 5.574, 7.0], [1.877, 1.858, 7.0], [1.877, 24.154, 7.0]]}, "structure_after_dft": {"cell_A": [[3.754, 0.0, 0.0], [-0.0, 26.012, 0.0], [0.0, 0.0, 35.284]], "symbols": ["Hf", "Se", "Se", "Hf", "Se", "Se", "Hf", "Se", "Se", "Hf", "Se", "Se", "Hf", "Se", "Se", "Hf", "Se", "Se", "Hf", "Se", "Se", "Hf", "Se", "Se", "Se", "Se", "Se", "Se", "Se", "Se", "Se", "Zr", "Zr", "Zr", "Zr", "Zr", "Zr", "Zr", "Si", "Si", "Si", "Si", "Si", "Si", "Si", "Si", "Si", "Si", "Si", "Si", "Si", "Si", "Zr", "Zr", "Zr", "Zr", "Zr", "Zr", "Zr", "Se", "Se", "Se", "Se", "Se", "Se", "Se", "Se", "Se", "Se", "Se", "Se", "Se", "Se", "Zr", "Zr", "Zr", "Zr", "Zr", "Zr", "Zr", "Si", "Si", "Si", "Si", "Si", "Si", "Si", "Si", "Si", "Si", "Si", "Si", "Si", "Si", "Zr", "Zr", "Zr", "Zr", "Zr", "Zr", "Zr", "Se", "Se", "Se", "Se", "Se", "Se", "Se"], "positions_A": [[0.014, 3.314, 26.57], [0.014, 5.403, 28.229], [1.891, 4.458, 25.052], [1.891, 6.555, 26.716], [1.891, 8.707, 28.292], [3.769, 7.643, 25.175], [0.014, 9.797, 26.734], [0.014, 12.001, 28.234], [1.891, 10.828, 25.138], [1.891, 13.037, 26.636], [1.892, 15.287, 28.058], [3.769, 14.029, 25.026], [0.014, 16.282, 26.439], [0.015, 18.504, 27.912], [1.891, 17.308, 24.827], [1.892, 19.539, 26.32], [1.892, 21.735, 27.831], [3.769, 20.607, 24.757], [0.014, 22.809, 26.269], [0.014, 24.924, 27.895], [1.891, 23.95, 24.734], [1.891, 26.074, 26.387], [1.891, 28.155, 28.062], [3.769, 27.241, 24.9], [0.001, 22.299, 21.573], [0.001, 18.588, 21.591], [0.001, 14.878, 21.578], [0.001, 11.155, 21.614], [0.001, 7.427, 21.586], [0.001, 3.705, 21.606], [0.001, -0.012, 21.577], [1.878, 20.438, 20.528], [1.878, 16.729, 20.534], [1.878, 13.008, 20.535], [1.878, 9.294, 20.538], [1.878, 5.568, 20.537], [1.878, 1.856, 20.534], [1.878, 24.15, 20.532], [0.0, 20.438, 18.418], [0.0, 16.724, 18.421], [0.0, 13.006, 18.424], [0.0, 9.291, 18.426], [0.0, 5.572, 18.424], [0.0, 1.858, 18.421], [0.0, 24.153, 18.418], [1.878, 22.296, 18.413], [1.878, 18.581, 18.415], [1.877, 14.867, 18.418], [1.878, 11.15, 18.421], [1.878, 7.432, 18.42], [1.878, 3.714, 18.418], [1.878, -0.002, 18.415], [0.0, 22.296, 16.279], [0.0, 18.58, 16.279], [0.0, 14.864, 16.279], [0.0, 11.148, 16.279], [0.0, 7.432, 16.279], [0.0, 3.716, 16.279], [0.0, 0.0, 16.279], [1.877, 20.438, 15.321], [1.877, 16.722, 15.321], [1.877, 13.006, 15.321], [1.877, 9.29, 15.321], [1.877, 5.574, 15.321], [1.877, 1.858, 15.321], [1.877, 24.154, 15.321], [0.0, 22.296, 13.312], [0.0, 18.58, 13.312], [0.0, 14.864, 13.312], [0.0, 11.148, 13.312], [0.0, 7.432, 13.312], [0.0, 3.716, 13.312], [0.0, 0.0, 13.312], [1.877, 20.438, 12.355], [1.877, 16.722, 12.355], [1.877, 13.006, 12.355], [1.877, 9.29, 12.355], [1.877, 5.574, 12.355], [1.877, 1.858, 12.355], [1.877, 24.154, 12.355], [0.0, 20.438, 10.215], [0.0, 16.722, 10.215], [0.0, 13.006, 10.215], [0.0, 9.29, 10.215], [0.0, 5.574, 10.215], [0.0, 1.858, 10.215], [0.0, 24.154, 10.215], [1.877, 22.296, 10.215], [1.877, 18.58, 10.215], [1.877, 14.864, 10.215], [1.877, 11.148, 10.215], [1.877, 7.432, 10.215], [1.877, 3.716, 10.215], [1.877, 0.0, 10.215], [0.0, 22.296, 8.101], [0.0, 18.58, 8.101], [0.0, 14.864, 8.101], [0.0, 11.148, 8.101], [0.0, 7.432, 8.101], [0.0, 3.716, 8.101], [0.0, 0.0, 8.101], [1.877, 20.438, 7.035], [1.877, 16.722, 7.035], [1.877, 13.006, 7.035], [1.877, 9.29, 7.035], [1.877, 5.574, 7.035], [1.877, 1.858, 7.035], [1.877, 24.154, 7.035]]}}], "run_times": ["starting structure from the learned potential PET-MAD (108 atoms): 48 s on 16 vCPUs (AMD EPYC).", "r²SCAN+rVV10 relaxation in our DFT code (108 atoms): 481 s on 60 vCPUs (AMD EPYC).", "r²SCAN+rVV10 single point in our DFT code (108 atoms): 183 s on 60 vCPUs (AMD EPYC).", "r²SCAN+rVV10 single points on the whole and its two parts in our DFT code (108 atoms): 265 s on 60 vCPUs (AMD EPYC)."]}